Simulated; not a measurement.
{"formula": "Ca3Ru", "space_group": "Pnma", "property": "orbital make-up of the electronic states", "method": {"name": "r²SCAN, with Löwdin's projections of the states", "program": "our DFT code", "known_error": "In our tests on 61 crystals, our DFT code and VASP agreed within 0.05 eV on a centre and 1 point on a share nine times in ten, but another choice of orbitals often changes a share by 10 to 60% of itself, and typically moves a centre by 0.1 eV, or by 0.3 for an early metal's d and 0.7 for a metal's p."}, "notes": ["Our DFT code projects the states on free atoms' orbitals, made orthogonal by Löwdin's method, and our own script averages over energy, so counts and shares are approximate.", "A shell's centre is the mean energy of the middle 80% of its filled states, over all its element's atoms, and its marks are the means around their 10% and 90% points. Its count includes its share of the bonds, so a formally empty shell has one too.", "Energies are from the Fermi level, and states are counted down to −12 eV. A shell may have gaps between its marks, so its centre is a mean and needn't be a level. Weight in a distant band can pull a mark far out, and the centre too.", "Densities of states are of both spins, and are converged to about 5%, except beside narrow peaks and in dips. Those at the Fermi level are averaged over about 0.1 eV, so beside a steep edge they take in its tail.", "The rest of the states lies in shells that aren't named, such as most elements' outer s, or in no orbital, as between the atoms. Most metals' empty p shells aren't projected on, so their neighbours' counts and shares take in part of that weight.", "The empty d shell of Ca is projected on for the shares, and not for the counts.", "The d shell of Ca is wide enough to take in part of the neighbours' states, so its weight at the Fermi level can be too high."], "values": {"filled_shells": {"Ru 4d": {"electrons_per_atom": 8.4, "centre_eV": -0.92, "lower_mark_eV": -1.4, "upper_mark_eV": -0.5}}, "states_at_the_fermi_level_per_eV_per_atom": 0.58, "mean_states_per_eV_per_atom_in_ranges_from_the_fermi_level": {"−1.5 to 0 eV": 1.85, "−0.3 to 0 eV": 0.7, "0 to 0.3 eV": 0.45, "0 to 1.5 eV": 0.64}, "shares_at_the_fermi_level_percent": {"Ca 3d": 41, "Ru 4d": 28, "the rest": 31}, "states_at_the_fermi_level_per_eV_per_atom_of_its_element": {"Ca 3d": 0.32, "Ru 4d": 0.64}}, "structure": {"cell": {"a": 7.899, "b": 9.311, "c": 6.239}, "sites": [["Ca", "4c", 0.0393, 0.25, 0.1291], ["Ca", "8d", 0.1662, 0.0671, 0.649], ["Ru", "4c", 0.3709, 0.25, 0.9492]], "relaxed_in": "r²SCAN", "starting_structure": "a calculated one from the Alexandria database"}, "ground_state": {"method": "r²SCAN", "program": "our DFT code", "energy_above_hull_meV_per_atom": 112, "magnetic_order": "none"}, "notes_on_the_results": {"notes": ["Within 1.5 eV of the Fermi level the density of states, per eV and atom and averaged over about 0.1 eV, is highest (3.75) at −0.85 eV. It stays above half of that from −1.38 to −0.58 eV. Within 1.5 eV of the Fermi level it is lowest (0.40) at +0.35 eV."]}, "run_times": {"this_property": ["Our DFT code, r²SCAN single point with density of states, 2 runs (16 atoms, 120 k-points, 693-point k-mesh for the density of states): 65 to 80 s each on 16 vCPUs (Intel Xeon).", "Of these, the runs added for the analysis of the shells (methods run: r²SCAN) used 17 vCPU-minutes.", "Of these, the runs added for the analysis of the Fermi level (methods run: r²SCAN) used 21 vCPU-minutes.", "A calculation may also rest on runs that weren't added for it."]}}